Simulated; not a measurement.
{"formula": "MgPuBr4", "space_group": "P2/m", "property": "effective masses", "method": {"name": "r²SCAN+rVV10 without spin–orbit coupling or phonons, as the bare bands' conductivity masses, averaged over each edge's carriers at 300 K", "program": "The DFT code and BoltzTraP2 26.3.1"}, "notes": ["The layers lie in the bc plane.", "A carrier's mass is the harmonic mean over directions.", "The distance to the next band is the least at one k-point, among the states within 0.1 eV of the edge.", "A density-of-states mass is that of one band with both spins which would hold as many carriers.", "The moments are held in their order, which a real crystal may have lost at 300 K. Another order, even of nearly the same energy, can halve or double a heavy mass.", "Values are capped at 50 mₑ. A heavier mass is only rough, and the interpolation's noise can make it far too light.", "In reality an actinide's 5f bands are much changed by spin–orbit coupling and by correlation, which are left out, so the figures for any edge that is made of them are only a rough guide.", "Coordinates of k are in the reciprocal axes of the conventional cell.", "The remaining notes are on the crystal's structure and ground state.", "A partly filled 5f shell has several states in r²SCAN, and a calculation can end in one that is up to 0.1 eV per atom above the lowest, with another gap and another ranking of the magnetic orders. In our tests, r²SCAN put plutonium's dihalides, Pu₂Cl₅ and Pu₂Br₅ 50 to 150 meV per atom below mixtures of the metal and the trihalide. That is doubtful, since a study of the phase diagram of Pu and PuCl₃ found no lower chloride (Los Alamos report LADC-5728).", "r²SCAN puts the filled 5f levels of plutonium too high and the empty ones too low, so the real gap may be much wider than r²SCAN's, as it was by 1.5 to 2 eV in our tests of three dioxides.", "With spin–orbit coupling a gap in r²SCAN+rVV10 is usually too narrow, so it needn't be nearer the real one than the gap without.", "r²SCAN+rVV10 can choose the wrong magnetic order, or give one to a crystal that really has none."], "caution": "Some of these results are doubtful; see the notes after them.", "values": {"electron_mass_mₑ": 0.59, "electron_masses_by_direction_mₑ": {"at 2° from c": 0.43, "along b": 0.46, "at 2° from the normal to the bc plane": 1.9}, "electron_mass_within_layers_mₑ": 0.44, "electron_density_of_states_mass_mₑ": 0.42, "effective_density_of_conduction_states_at_300_K_per_cm3": 6.8e+18, "conduction_bottom_at": "zone-boundary point k = (0, 0.5, 0.5)", "distance_to_the_next_conduction_band_of_its_spin_eV": 0.4, "distance_to_the_conduction_bottom_of_the_other_spin_eV": 0.71, "hole_mass_mₑ": 10, "hole_masses_by_direction_mₑ": {"along b": 3.5, "along c": "over 50", "normal to the bc plane": "over 50"}, "hole_mass_within_layers_mₑ": 6.9, "hole_density_of_states_mass_mₑ": 10, "effective_density_of_valence_states_at_300_K_per_cm3": 8.5e+20, "valence_top_at": "zone-boundary point k = (0, 0.5, 0.5)", "distance_to_the_next_valence_band_of_its_spin_eV": 0.06, "distance_to_the_valence_top_of_the_other_spin_eV": "over 3"}, "structure": {"cell": {"a": 6.313, "b": 3.822, "c": 7.41, "beta": 94.32}, "sites": [["Mg", "1a", 0, 0, 0], ["Pu", "1f", 0, 0.5, 0.5], ["Br", "2m", 0.2672, 0, 0.3024], ["Br", "2n", 0.2373, 0.5, 0.8633]], "relaxed_in": "r²SCAN+rVV10", "starting_structure": "a calculated one from the Alexandria database"}, "ground_state": {"method": "r²SCAN+rVV10", "program": "dft", "energy_above_hull_meV_per_atom": 53, "magnetic_order": "ferromagnetic", "kind_of_order_is_decided_in_this_method": false}, "notes_on_the_results": {"notes": ["Spin–orbit coupling, which is left out, takes much of r²SCAN+rVV10's gap, so the real masses may be far from these, and even several times lighter.", "Holes, whose edge lies at the zone-boundary point k = (0, 0.5, 0.5): 3.50 mₑ along b, 230 along c and 1200 normal to the bc plane, with a harmonic mean of 10.3. Within the layers the mass runs from 3.50 mₑ along b to 230 along c, with a harmonic mean of 6.89, or 6.54 with the heavier counted as 50. Their density-of-states mass, that of one band with both spins which would hold as many carriers as all their valleys do, is 10.5 mₑ. At the edge's own wavevector, the next band of its spin lies 0.07 eV lower. Among the states within 0.1 eV of the edge, that vertical distance falls to about 0.06 eV. The other spin's edge lies about 3.60 eV lower.", "HSE06 puts the valence top at zone-boundary point k = (0, 0, 0.5), so the holes' masses may differ from these.", "The gap of these bands, 0.20 eV, is well under HSE06's, 0.75, so their edges may be other states than the real ones, or have other shapes.", "The remaining notes are on the crystal's structure and ground state.", "The ground state's moments on plutonium are the spins alone, without the orbital moments that spin–orbit coupling brings. The real moments on plutonium, and their order, may be quite different, or they may vanish.", "The magnetic order is undecided, since the lowest states are too close to rank with confidence.", "The gap depends on the order: in r²SCAN+rVV10 and on the same k-points, another state, with opposed spins and no net moment, has a gap that is 0.09 eV wider."], "on_the_method": {"known_error": "We have no test on magnets or on bands as narrow as its holes', whose masses depend strongly on the functional, and whose real carriers often hop as small polarons."}}, "run_times": {"this_property": ["r²SCAN+rVV10 single point with band energies, 5 runs (6 atoms, 224 k-points, spin-polarised): from 20 s (bands at 320 k-points) to 42 s (bands at 202 k-points) on 16 vCPUs, summing to 2.9 min.", "BoltzTraP2, band interpolation and Boltzmann transport (6 atoms, 5 bands, 537 irreducible k-points): 8 s on 4 vCPUs (AMD EPYC).", "Together these used 46 vCPU-minutes."]}}